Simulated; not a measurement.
{"formula": "C13H24ClNO", "space_group": "P-1", "property": "band gap", "method": {"name": "HSE06, without phonons or spin–orbit coupling, but for the values that name the coupling", "program": "dft", "known_error": "In our tests on crystals of molecules or rare-gas atoms, HSE06's gap was 2 to 4.6 eV narrower than our G₀W₀'s and 3.8 narrower than one measured band gap, though 0.3 above one edge of absorption."}, "notes": ["HSE06's band edges were sought on its k-mesh, at points where the ground state's bands lie at or near their edges, and where its own levels pointed to a narrower gap. So a place that symmetry doesn't fix is usually taken from those bands, and is only rough.", "Coordinates of k are in the reciprocal axes of the conventional cell."], "structure": {"cell": {"a": 8.042, "b": 8.375, "c": 10.687, "alpha": 80.85, "beta": 78.66, "gamma": 69.06}, "sites": [["C", "2i", 0.0292, 0.3189, 0.3422], ["C", "2i", 0.0873, 0.1866, 0.9122], ["C", "2i", 0.1488, 0.1559, 0.0296], ["C", "2i", 0.1593, 0.3991, 0.2589], ["C", "2i", 0.1825, 0.2469, 0.8031], ["C", "2i", 0.3072, 0.1837, 0.0393], ["C", "2i", 0.3386, 0.277, 0.8122], ["C", "2i", 0.3342, 0.702, 0.8486], ["C", "2i", 0.3795, 0.1344, 0.1641], ["C", "2i", 0.4016, 0.2436, 0.9291], ["C", "2i", 0.4162, 0.3185, 0.4576], ["C", "2i", 0.4134, 0.1964, 0.3689], ["C", "2i", 0.4645, 0.3913, 0.1742], ["H", "2i", 0.0336, 0.8375, 0.0965], ["H", "2i", 0.0433, 0.194, 0.3151], ["H", "2i", 0.0405, 0.3034, 0.4437], ["H", "2i", 0.0773, 0.1051, 0.1143], ["H", "2i", 0.1073, 0.596, 0.6689], ["H", "2i", 0.0701, 0.0393, 0.6047], ["H", "2i", 0.1257, 0.4388, 0.162], ["H", "2i", 0.1356, 0.2659, 0.7116], ["H", "2i", 0.1585, 0.5126, 0.2973], ["H", "2i", 0.1887, 0.9125, 0.5043], ["H", "2i", 0.2693, 0.6073, 0.8903], ["H", "2i", 0.2856, 0.4178, 0.4802], ["H", "2i", 0.2806, 0.7634, 0.7601], ["H", "2i", 0.317, 0.0483, 0.2265], ["H", "2i", 0.2944, 0.7994, 0.9157], ["H", "2i", 0.3225, 0.1262, 0.4133], ["H", "2i", 0.4181, 0.3191, 0.7282], ["H", "2i", 0.4112, 0.4461, 0.0847], ["H", "2i", 0.4295, 0.4971, 0.2331], ["H", "2i", 0.4554, 0.2409, 0.5459], ["H", "2i", 0.4521, 0.8962, 0.653], ["H", "2i", 0.5168, 0.3806, 0.4208], ["H", "2i", 0.4696, 0.7433, 0.0685], ["H", "2i", 0.5241, 0.0669, 0.149], ["O", "2i", 0.1942, 0.9687, 0.5759], ["N", "2i", 0.3536, 0.2813, 0.2416], ["Cl", "2i", 0.2004, 0.8004, 0.3249]], "relaxed_in": "r²SCAN+rVV10", "starting_structure": "a measured one from the Crystallography Open Database"}, "values": {"band_gap_eV": 5.2, "gap_type": "direct", "valence_top_at": "near k = (0.54, 0.25, 0.49)", "conduction_bottom_at": "near k = (0.54, 0.25, 0.49)", "least_direct_gap_eV": 5.2, "band_gap_with_spin_orbit_eV": 5.19}, "ground_state": {"method": "r²SCAN+rVV10", "program": "dft", "energy_above_hull_meV_per_atom": 109, "band_gap_eV": 4.21, "magnetic_order": "none"}, "notes_on_the_results": {"notes": ["The valence bands are as high at a point near k = (0.27, −0.17, 0.22), to within 0.01 eV.", "The conduction bands are as low at a point near k = (0.6, 0.38, 0.44), to within 0.01 eV.", "The gap with spin–orbit coupling is HSE06's, less the 0.01 eV that the coupling takes from the gap in r²SCAN on this structure.", "The remaining notes are on the crystal's structure and ground state.", "Its volume ends 5% smaller than in the measured structure from which it began. The calculation leaves out thermal and zero-point expansion."]}, "run_times": {"this_property": ["HSE06 single point with band energies (80 atoms, 12 k-points, bands at 10 k-points): 41 s on 32 vCPUs (Intel Xeon).", "r²SCAN single point, 2 runs (80 atoms): 10 s (18 k-points) and 26 s (60 k-points) on 16 vCPUs (Intel Xeon).", "r²SCAN single point with band energies, 2 runs (80 atoms, 18 k-points): 17 s (bands at 92 k-points) and 36 s (bands at 96 k-points) on 16 vCPUs.", "r²SCAN+SOC single point with band energies (80 atoms, 18 k-points, with a search for the band edges over many further k-points): 74 s on 16 vCPUs (Intel Xeon).", "Together these used 65 vCPU-minutes.", "Of these, the runs added for a study of the band edges with spin–orbit coupling (methods run: r²SCAN, r²SCAN+SOC) used 43 vCPU-minutes.", "A calculation may also rest on runs that weren't added for it."]}}